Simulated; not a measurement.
{"formula": "La2PtCuGe4", "space_group": "Amm2", "property": "optical response and colour of a metal", "method": {"name": "r²SCAN", "program": "dft", "known_error": "In our tests on 21 metals, its reflectance near 633 nm missed the measured one by 4 percentage points in the median, but by 19 to 28 in copper, TiN and AuAl₂, and in an earlier test by 38 in VN."}, "notes": ["The spectrum is that of independent particles, without local fields or spin–orbit coupling. The free electrons' damping isn't calculated, but taken as 0.1 eV. The transitions between bands are smeared by 0.1 eV, and their lifetimes, which would smooth peaks and dips, are left out.", "A reflectance is a flat surface's at normal incidence, and the colour is that of its mirror reflection in daylight. They and ε are means over polarisations. The film is free-standing and has that mean ε, and the sunlight is AM1.5G. The sphere is far smaller than the wavelength, and a value for a range is a mean over photon energy.", "r²SCAN misplaces the f levels of La, so the transitions from or to them are unreliable.", "The lowest plasmon is taken as the first energy at which ε₁ rises through zero with an ε₂ under 2, or under 5 if that zero is sharp. The strongest peak of energy loss can lie far higher. Over 8 eV ε₁ often grazes zero, so the plasmon can be many eV wide, and another zero could have counted. Its energy hasn't been tested against measurement."], "values": {"unscreened_plasma_energy_of_free_electrons_eV": 3.24, "least_unscreened_plasma_energy_over_polarisations_eV": 2.57, "polarisation_of_plasmon_and_onset": "along b", "lowest_plasmon_eV": 14.33, "interband_onset_eV": null, "reflectance_percent": {"450 nm": 46, "550 nm": 52, "633 nm": 53, "650 nm": 53}, "permittivity_at_633_nm": {"ε1": 0.7, "ε2": 19}, "interband_ε2": {"0.5 eV": 74, "0.75 eV": 47, "1 eV": 36, "1.25 eV": 36, "1.5 eV": 22, "2 eV": 19, "3 eV": 14, "5 eV": 8.1}, "colour_CIELAB": {"L*": 77, "a*": -1, "b*": 5, "C*": 5}, "sunlight_absorbed_by_an_opaque_piece_percent": 43, "daylight_through_a_10_nm_film_percent": 26, "width_of_hyperbolic_range_eV": 0.0, "absorption_of_a_small_sphere_in_water_um2_per_um3": {"400 to 700 nm": 16, "700 to 1350 nm": 5.2}, "mean_interband_ε2_from_800_to_2500_nm": 41}, "structure": {"cell": {"a": 4.353, "b": 4.403, "c": 17.265}, "sites": [["La", "2a", 0, 0, 0], ["La", "2b", 0.5, 0, 0.215], ["Pt", "2a", 0, 0, 0.7917], ["Cu", "2b", 0.5, 0, 0.4338], ["Ge", "2a", 0, 0, 0.3623], ["Ge", "2a", 0, 0, 0.6484], ["Ge", "2b", 0.5, 0, 0.572], ["Ge", "2b", 0.5, 0, 0.8637]], "relaxed_in": "r²SCAN", "starting_structure": "a calculated one from the Open Quantum Materials Database"}, "ground_state": {"method": "r²SCAN", "program": "dft", "energy_above_hull_meV_per_atom": 2, "magnetic_order": "none"}, "notes_on_the_results": {"notes": ["The free electrons' plasma energy is 3.24 eV (3.4 along a, 3.7 along b and 2.6 along c). The plasmon is given for light polarised along b, where the crystal conducts best. That polarisation's ε₁ first rises through zero at 0.97 eV, but with an ε₂ of 34 that is too damped to count as a plasmon. The lowest zero that is sharp, or has little loss, is the plasmon at 14.33 eV.", "For light polarised along b, the ε₂ of the transitions between bands is already over 1 at 0.3 eV, the lowest energy that is looked at, so no onset is given. A clear window, in which it stays under 1 just above the plasmon, is looked for only where the plasmon lies under 5 eV.", "At 633 nm, by axis, ε is −4.9 + 19i along a, 0.37 + 17i along b and 6.7 + 20i along c. Depending on the polarisation, it reflects 59% along a, 50% along b and 49% along c, a contrast of 9 points by the unrounded values.", "The absorption of a small sphere of it in water has no strong, clear peak between 0.5 and 5 eV, but rises to 59 μm² per μm³ by 5 eV. The sphere's plasmon needs ε₁ near −3.5 and a small ε₂.", "From 0.88 eV to 3.50 eV, ε₁ is negative for one polarisation and positive for another, and that is the widest of several such stretches. But to count as hyperbolic it has to be larger in size than ε₂ in both, and no such range is 0.05 eV wide. Within that stretch it comes nearest at 1.52 eV, where ε is −16 + 25i along a, −7.3 + 18i along b and 7.5 + 21i along c."]}, "run_times": {"this_property": ["r²SCAN single point with independent-particle optics (8 atoms, 384 k-points, 192-point k-mesh for the optics, 136 bands, k·p interpolation between the k-points): 2.1 min on 4 vCPUs (AMD EPYC)."]}}